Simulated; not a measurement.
{"subject": "Diffusion of one Mg adatom on bare TiN(111), ending in Ti", "series": ["Adatoms on bare TiN(111), ending in Ti, in which the adatom changes", "Mg adatoms on bare faces of compounds and semiconductors, in which the substrate changes"], "substrate": "The cell has Ti₄₈N₃₆O₁₂ and one adatom, in 10.35 × 10.35 Å at 120°, and is 23.7 Å high. The slab was cut from the bulk crystal, with 7 atomic layers, of which 4 are Ti. The lowest 3 are held at the bulk's places. A held layer of O covers its back. Its lattice constants are r²SCAN+rVV10's. This slab's lowest state is magnetic in r²SCAN+rVV10, and more weakly so in RPBE, which wasn't checked against a measurement. In rev-vdW-DF2 the slab's moments of over 0.3 μB are all parallel. The clean slab was relaxed in each semilocal method, also from one random shake, which found nothing lower by over 0.02 eV.", "method": {"rev-vdW-DF2": "Plane-wave PAW in the DFT code, with a cutoff of 510 eV (the middle of a smooth one), 3 × 3 k-points centred on Γ, Gaussian smearing of 0.15 eV extrapolated to zero, and a dipole correction. Spin is collinear, with a free moment. Each site and saddle is converged to 0.03 eV/Å on DFT's own forces, and each saddle's DFT curvature along its path is negative or nearly zero, unless a doubt says otherwise. Forces had an SCF tolerance of 1e-6 eV an atom, which is looser than the default. Each energy had the default, and the program's search for lower electronic states. In a magnetic slab that search keeps the order of the slab's moments.", "r²SCAN+rVV10": "Converged in the same way in the same cell, with a cutoff of 570 eV. Its points began at rev-vdW-DF2's, and it had no search of its own for other sites or paths.", "RPBE": "Converged in the same way in the same cell, with a cutoff of 510 eV. Its points began at rev-vdW-DF2's, and it had no search of its own for other sites or paths.", "search": "The learned potential PET-MAD-S v1.6.0, corrected to this case's 24 rev-vdW-DF2 points, proposed the structures. From 6 unlike places it found 2 sites and traced 1 path between sites. Exchange with the surface's atoms isn't covered. Every energy here is DFT's, but which sites a saddle joins, and the stability of each point in other directions, rest on that corrected potential.", "left_out": "The energies have no zero-point or thermal part, and no spin–orbit coupling. The cell is neutral, and the surface has no defects but those named."}, "known_errors": ["Against 87 measured barriers on flat faces, mostly of metals, r²SCAN+rVV10's median error is 26% (0.08 eV), more often too high than too low, which misses our mark of 20%. Between cases that share an adatom or a substrate and differ by over 0.1 eV, it has the right order in 169 of 186 pairs, with a mean error of 47% of the mean difference. The measurements have errors too, and those of different laboratories sometimes differ severalfold. Only 9 of them aren't on metals (Ge(001), Si(001), TiO2(110), graphene), and there the median error is 31% (0.09 eV), or 26% in PBEsol.", "Against 26 measured adsorption energies of metal atoms, nearly all on metals, r²SCAN+rVV10's median error is 26% (0.53 eV; always guessing the measured median gives 15%), and it binds too strongly in 21. That misses our mark of 10%.", "A harder search from other starts, begun on another potential, was made for 19 random cases of this sort (4 slower ones, on the less symmetric faces above all, had not ended, and may do worse). It changed 1 of 18 barriers by over 0.03 eV (+0.12 eV), and 3 more had a value in only one of the searches. Rearranged structures are only met by chance, and it met one over 0.1 eV below the usual search's lowest in 4 of those cases. In one its lowest site was 0.1 eV (3%) lower.", "Thicker or wider slabs of this sort weren't tried with an adatom."], "meanings": "An adsorption energy is from the clean slab and the free atom, and is negative where the atom binds. A barrier for hopping is the highest saddle on the lowest route that was found from the adatom's lowest site to a copy of it, less that site's energy. A structure counts as rearranged, and not as a site, if an atom of the slab has left its place, or if the adatom lies over 2 Å below where it would touch the slab from above (by covalent radii).", "doubts": ["Some of these results are doubtful; see the notes after them."], "energies_eV": {"barrier for hopping, in the easiest direction": {"rev-vdW-DF2": 0.05, "r²SCAN+rVV10": 0.035, "RPBE": 0.05}, "adsorption energy": {"rev-vdW-DF2": -1.869, "r²SCAN+rVV10": -2.185, "RPBE": -1.641}}, "agreement_between_methods": ["The barrier for hopping spans 0.015 eV among these 3 methods, or 33% of their mean size.", "The adsorption energy spans 0.544 eV among these 3 methods, or 29% of their mean size.", "They agree on the sign of each energy that more than one of them gives."], "rates_per_second": {"about": "At 25, 100, 250 and 400 °C, for crossing one copy of that saddle from the site that its barrier counts from, by transition-state theory with no tunnelling or recrossing. Every method takes rev-vdW-DF2's prefactors, which treat the adatom alone, on a held slab, as a quantum harmonic oscillator. The prefactors haven't been checked against measurements, and an error of 0.1 eV in a barrier changes a rate 49-fold at 25 °C and 5.6-fold at 400 °C.", "hopping, in the easiest direction": {"prefactor": "2.2e12, 2.2e12, 2.2e12, 2.2e12 (from vibrations of 2.3, 2.4 and 6.8 THz at the site, and 2.5 and 6.9 THz across the saddle)", "note": "The barrier is under 3 kT from 25 °C in rev-vdW-DF2, r²SCAN+rVV10 and RPBE. The motion is then no longer by separate hops, and the rate is only a scale.", "rev-vdW-DF2": "3.2e11, 4.7e11, 7.3e11, 9.4e11", "r²SCAN+rVV10": "5.7e11, 7.5e11, 1.0e12, 1.2e12", "RPBE": "3.2e11, 4.7e11, 7.3e11, 9.4e11", "fastest_over_slowest": "1.8, 1.6, 1.4, 1.3"}}, "routes_in_rev-vdW-DF2": {"barrier for hopping, in the easiest direction": "Routes of this height span the whole plane. On the corrected potential one of them has 2 moves, of 1.7 and 1.7 Å, and advances by (2.6, 1.5) Å."}, "sites_and_saddles_in_rev-vdW-DF2": {"lowest site": {"nearest_neighbours_A": "1 Ti at 2.85, 2 Ti at 2.91", "height_over_the_clean_slab's_outermost_atom_A": 2.28, "most_displaced_atom_of_the_slab": "Ti, by 0.04 Å", "adatom's_Hirshfeld_moment_muB_along_the_top_layer's": 0.0, "change_in_the_work_function_eV": -0.74, "atoms_around_the_adatom_A": "Mg 0.00 0.00 0.00; Ti 0.82 -1.43 -2.32; Ti 0.82 1.57 -2.31; Ti -1.77 0.07 -2.31; N 1.68 0.08 -3.41; N -0.91 -1.42 -3.41; N -0.91 1.57 -3.40; Ti 3.38 0.07 -2.27; Ti -1.76 -2.90 -2.27; Ti -1.76 3.05 -2.27"}, "saddle of the hop": {"energy_over_the_lowest_site_eV": 0.05, "nearest_neighbours_A": "1 Ti at 2.77, 1 Ti at 2.84", "height_over_the_clean_slab's_outermost_atom_A": 2.3, "most_displaced_atom_of_the_slab": "Ti, by 0.07 Å", "adatom's_Hirshfeld_moment_muB_along_the_top_layer's": 0.0, "change_in_the_work_function_eV": -0.77, "adatom's_rough_share_of_the_motion_along_the_path": 0.99, "atoms_around_the_adatom_A": "Mg 0.00 0.00 0.00; Ti 1.27 -0.65 -2.37; Ti -1.33 0.85 -2.36; Ti -1.31 -2.11 -2.29; Ti 1.25 2.33 -2.29; N -0.47 -0.64 -3.45; N 2.13 0.86 -3.42; N -0.46 2.35 -3.42"}, "other site 1": {"energy_over_the_lowest_site_eV": 0.02, "nearest_neighbours_A": "2 Ti at 2.89, 1 Ti at 2.90", "height_over_the_clean_slab's_outermost_atom_A": 2.29, "most_displaced_atom_of_the_slab": "Ti, by 0.04 Å", "adatom's_Bader_charge_e": 0.34, "adatom's_Hirshfeld_moment_muB_along_the_top_layer's": 0.01, "change_in_the_work_function_eV": -0.75, "atoms_around_the_adatom_A": "Mg 0.00 0.00 0.00; Ti -0.86 1.48 -2.32; Ti 1.72 -0.01 -2.32; Ti -0.86 -1.50 -2.32; N 0.00 -0.01 -3.42; Ti 1.72 2.97 -2.27; Ti -3.44 -0.01 -2.27; Ti 1.72 -2.99 -2.27"}}, "clean_surface": {"work_function_eV": {"rev-vdW-DF2": 4.71, "r²SCAN+rVV10": 4.57, "RPBE": 4.34}, "top_layer's_d_band_centre_from_the_Fermi_level_eV": {"rev-vdW-DF2": {"Ti": 1.06}}, "largest_Hirshfeld_moment_of_an_atom_muB": {"rev-vdW-DF2": 0.62, "r²SCAN+rVV10": 0.79, "RPBE": 0.7}}, "free_atom": {"moment_muB": {"rev-vdW-DF2": 0.0, "r²SCAN+rVV10": 0.0, "RPBE": 0.0}}, "notes_on_the_results": {"doubts": ["For the saddle of the hop and other site 1, the program warned in rev-vdW-DF2 that it couldn't confirm the electronic state as the lowest.", "For the lowest site, saddle of the hop and other site 1, the program warned in r²SCAN+rVV10 that it couldn't confirm the electronic state as the lowest.", "For the lowest site, saddle of the hop and other site 1, the program warned in RPBE that it couldn't confirm the electronic state as the lowest."]}, "run_times": ["r²SCAN+rVV10 relaxation of a clean slab (96 atoms): 1,383 s on 16 vCPUs (AMD EPYC).", "rev-vdW-DF2 relaxation of a clean slab, 2 runs (96 atoms): 55 to 459 s each on 16 vCPUs (AMD EPYC).", "search for sites and paths on the learned potential PET-MAD-S v1.6.0 (97 atoms): 82 s on 8 vCPUs (AMD EPYC).", "rev-vdW-DF2 single points that steer the search in the DFT code, 3 runs (97 atoms): 199 to 578 s each on 16 vCPUs (Intel Xeon, Intel Xeon 6975P-C).", "search for sites and paths on the learned potential PET-MAD-S v1.6.0, corrected to the DFT points so far, 2 runs (97 atoms): 180 to 237 s each on 8 vCPUs (AMD EPYC).", "rev-vdW-DF2 points that settle a minimum, and its search for lower states, in the DFT code, 2 runs (97 atoms): 895 to 2,255 s each on 16 vCPUs (AMD EPYC, Intel Xeon).", "rev-vdW-DF2 points that settle a saddle, and its search for lower states, in the DFT code (97 atoms): 1,542 s on 16 vCPUs (Intel Xeon 6975P-C).", "rev-vdW-DF2 single point of a clean slab, with the search for lower states, in the DFT code (96 atoms): 538 s on 16 vCPUs (AMD EPYC).", "rev-vdW-DF2 states of a free atom in the DFT code (1 atoms): 17 s on 8 vCPUs (AMD EPYC).", "rev-vdW-DF2 single points for the adatom's vibrations in the DFT code, 2 runs (97 atoms): 605 to 1,057 s each on 16 vCPUs (AMD EPYC 9755, Intel Xeon 6975P-C).", "r²SCAN+rVV10 single point of a clean slab, with the search for lower states, in the DFT code (96 atoms): 1,180 s on 16 vCPUs (AMD EPYC).", "r²SCAN+rVV10 states of a free atom in the DFT code (1 atoms): 65 s on 8 vCPUs (AMD EPYC).", "r²SCAN+rVV10 points that settle a minimum, and its search for lower states, in the DFT code, 2 runs (97 atoms): 1,022 to 1,281 s each on 32 vCPUs (AMD EPYC, AMD EPYC 9755).", "r²SCAN+rVV10 points that settle a saddle, and its search for lower states, in the DFT code (97 atoms): 1,976 s on 32 vCPUs (AMD EPYC 9755).", "RPBE relaxation of a clean slab, 2 runs (96 atoms): 45 to 466 s each on 16 vCPUs (AMD EPYC).", "RPBE single point of a clean slab, with the search for lower states, in the DFT code (96 atoms): 516 s on 16 vCPUs (AMD EPYC).", "RPBE states of a free atom in the DFT code (1 atoms): 10 s on 8 vCPUs (AMD EPYC).", "RPBE points that settle a minimum, and its search for lower states, in the DFT code, 2 runs (97 atoms): 980 to 1,040 s each on 16 vCPUs (Intel Xeon 6975P-C).", "RPBE points that settle a saddle, and its search for lower states, in the DFT code (97 atoms): 1,069 s on 16 vCPUs (Intel Xeon 6975P-C)."]}